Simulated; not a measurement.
{"property": "binding energies and charge levels of a defect pair", "host": "bixbyite In₂O₃", "formula": "In2O3", "space_group": "Ia-3", "defect": "Ti on a site of In next to Zn on a site of In", "symbol": "Ti_In–Zn_In", "method": "The defects' values and the gaps are calculated by DFT, and not measured. The main ones are the hybrid HSE06's, with PBE0's and r²SCAN's beside them where those were obtained. The program is the DFT code, a plane-wave PAW code, at 420 eV, with one mean-value k-point in each supercell. In every functional the cell is held at r²SCAN's lattice, and the host's sites and the distances between them are r²SCAN's. At each charge r²SCAN relaxed many starts in the small cell (sites, bonds made or broken, spins and random moves), and the best of those in the main cell. HSE06 then relaxed the best few at the charges that might be stable, with further starts where a carrier might settle on one atom. PBE0, whose gap is wider, relaxed HSE06's lowest states again. Charged cells have Kumagai and Oba's correction (Phys. Rev. B 89, 195205), by our own code, with the static permittivity. Band edges are the perfect crystal's in the same functional, a hybrid's from a coarse mesh plus r²SCAN's change to a fine one, and they aren't shifted to the measured gap. As a check of the size, r²SCAN's lowest structures were relaxed again in the large cell. There is no spin–orbit coupling, dispersion term or vibrational energy. Each run's spin is collinear and fixed. Open shells with no net spin were tried only on dangling bonds in a covalent crystal, or where some moments had turned over by themselves. Holes on separate anions were mostly tried only with parallel spins, so their net spin is undecided.", "known_error": "Against 60 measured levels of pairs, most of them in Si and none a deep one in an oxide, this method's HSE06 missed by 0.09 eV on average and by at most 0.42, so close levels or spins may be in the wrong order, and 14 of the 60 came out metastable or at or beyond a band's edge. Against 18 measured binding energies HSE06 missed by 0.21 eV on average and by at most 0.74, nearly always binding too strongly. Other functionals' values weren't checked against measurements. Levels in wide-gap oxides and nitrides are probably less sure, since they move with the share of exact exchange. The large cell moved about 95% of r²SCAN's levels and bindings by 0.09 eV or less, though it tends to move a layered host's further. Searching 61 defects again, with three times the random moves, found a lower state in HSE06 for 5 of them, by 0.2 to 0.5 eV, and at 7 of 183 stable charges.", "definitions": "The two parts are nearest neighbours of their kinds of site, and an interstitial lies beside its partner or on an atom beside it. A binding energy is the separate parts' energy less the pair's, so it's positive where they attract. At a fixed charge the parts share it in the cheapest way that their counted states allow, which may leave a hole (h⁺) or an electron (e⁻) to the crystal. At a given Fermi level each has its own stable charge, and electrons come and go at that level. A neutral defect is the lowest of its neutral state and its charged ones with their carriers given to the crystal, at the band's edge or self-trapped. Each charge has the lowest sites, shape and spin that were found for it, so a level may join states on unlike sites. Levels are thermodynamic. Stable charges, structures and unlabelled values are HSE06's. A level at or just beyond an edge is of a localised state, and may lie inside the real gap, above all where HSE06's is too narrow. Another functional's values are for the same charges, from its own valence band, and may lie outside its own gap. They're left out where no such state was obtained in it, or its lowest isn't counted. A state isn't counted if a carrier has over 30% of its weight spread on the far half of the atoms, so shallow, hydrogen-like levels are missing, and such a donor or acceptor shows as charged across the gap. Nor is one in which the host breaks down at an extreme charge, by joining its anions with more holes than the parts bring or by further atoms leaving their sites, though most that have a milder charge's shape do count, as do most pairs with v_O at +2. Such states weren't searched in full. A state's energy is its cell's less the perfect cell's, with its electrons exchanged at the valence band's top and no reservoir for its atoms. Its nearest atoms are in Å from its middle. An atom's moment is the spin in its share of the cell, which can be a neighbour's dangling bond's. A small v is a vacancy.", "notes_with_values_in_HSE06_unless_they_name_another_method": ["Some of these results are doubtful; see the notes after them."], "band_gap_eV": {"HSE06": 2.6, "PBE0": 3.3, "r2SCAN": 1.66}, "binding_energies": {"at_fixed_charge": [{"reaction": "Ti_In(+1) + Zn_In(+1) → Ti_In–Zn_In(+2)", "binding_eV": {"HSE06": -0.1, "PBE0": -0.11, "r2SCAN": -0.17}}, {"reaction": "Ti_In(+1) + Zn_In(0) → Ti_In–Zn_In(+1)", "binding_eV": {"HSE06": 0.27, "PBE0": 0.28, "r2SCAN": 0.21, "r2SCAN_in_the_large_cell": 0.21}}, {"reaction": "Ti_In(+1) + Zn_In(-1) → Ti_In–Zn_In(0)", "binding_eV": {"HSE06": 0.5, "PBE0": 0.5, "r2SCAN": 0.47, "r2SCAN_in_the_large_cell": 0.46}}], "by_fermi_level_in_HSE06": [{"fermi_level": "the host's own trapped hole's", "reaction": "Ti_In(+1) + Zn_In(+1) → Ti_In–Zn_In(+2)", "doubt": "Undecided, since in HSE06 it would move by -1.1 eV with the rearranged states that aren't counted.", "binding_eV": {"HSE06": -0.1}}, {"fermi_level": "mid-gap", "reaction": "Ti_In(+1) + Zn_In(-1) → Ti_In–Zn_In(0)", "binding_eV": {"HSE06": 0.5}}, {"fermi_level": "the conduction band's bottom", "reaction": "Ti_In(+1) + Zn_In(-1) → Ti_In–Zn_In(0)", "binding_eV": {"HSE06": 0.5}}], "between_neutral_defects_in_HSE06": {"binding_eV": {"HSE06": 2.29}, "with_their_carriers_in_the_crystal": ["Ti_In(+1)"]}}, "stable_charges_in_HSE06": [2, 1, 0], "charge_transition_levels": [{"transition": "(+2/+1)", "above_valence_band_eV": {"HSE06": 0.23, "PBE0": 0.61, "r2SCAN": -0.38}, "below_conduction_band_in_HSE06_eV": 2.37}, {"transition": "(+1/0)", "above_valence_band_eV": {"HSE06": 0.58, "PBE0": 0.97, "r2SCAN": 0.26, "r2SCAN_in_the_large_cell": 0.26}, "below_conduction_band_in_HSE06_eV": 2.02}], "parts_alone": {"Ti_In": {"stable_charges_in_HSE06": [1], "charge_transition_levels": []}, "Zn_In": {"stable_charges_in_HSE06": [1, 0, -1], "charge_transition_levels": [{"transition": "(+1/0)", "above_valence_band_eV": {"HSE06": 0.6, "PBE0": 0.99, "r2SCAN": 0.01, "r2SCAN_in_the_large_cell": 0.01}, "below_conduction_band_in_HSE06_eV": 2.0}, {"transition": "(0/-1)", "above_valence_band_eV": {"HSE06": 0.81, "PBE0": 1.18, "r2SCAN": 0.52, "r2SCAN_in_the_large_cell": 0.52}, "below_conduction_band_in_HSE06_eV": 1.79}]}}, "states": [{"method": "HSE06", "charge": 2, "stable_for_fermi_levels_eV": [0.0, 0.23], "net_spin_μB": 2, "structure": "One Ti lies on a 6-fold site of In, with 6 O at 1.89 to 2.19 Å. One Zn lies on a 6-fold site of In, with 5 O at 1.97 to 2.53 Å. Those two atoms are 3.49 Å apart. Its largest moments, in μB, are 0.81 on O, 0.77 on O and 0.15 on O.", "energy_eV": {"HSE06": 5381.18}, "of_which_Kumagai_Oba_correction_eV": 0.331, "nearest_atoms": ["Ti 1.14 1.31 -0.15", "Zn -1.14 -1.31 0.15", "O 0.45 2.47 -1.48", "O 2.51 0.40 -1.09", "O 2.48 2.11 0.97", "O -2.13 -2.44 -1.13", "O -0.08 -0.09 -1.01", "O 0.60 0.06 1.36", "O 0.09 -2.73 1.09", "O -2.39 0.12 1.07", "O -0.14 2.58 1.09", "O -2.77 -2.63 1.67"], "next_state_found": {"method": "HSE06", "higher_by_eV": {"HSE06": 0.18}, "net_spin_μB": 2, "structure": "One Ti lies on a 6-fold site of In, with 5 O at 1.82 to 2.14 Å. One Zn lies on a 6-fold site of In, with 6 O at 2.01 to 2.43 Å. Those two atoms are 3.57 Å apart. Its largest moments, in μB, are 0.83 on O, 0.77 on O and 0.13 on O."}}, {"method": "HSE06", "charge": 1, "stable_for_fermi_levels_eV": [0.23, 0.58], "net_spin_μB": 1, "structure": "One Ti lies on a 6-fold site of In, with 6 O at 1.88 to 2.16 Å. One Zn lies on a 6-fold site of In, with 5 O at 1.98 to 2.43 Å. Those two atoms are 3.28 Å apart. Its largest moments, in μB, are 0.83 on O.", "energy_eV": {"HSE06": 5381.409}, "of_which_Kumagai_Oba_correction_eV": 0.024, "nearest_atoms": ["Ti 1.08 1.23 -0.07", "Zn -1.08 -1.23 0.07", "O 0.51 0.11 1.33", "O 2.49 0.39 -1.09", "O 2.49 2.14 0.93", "O -0.11 -0.10 -1.23", "O 0.40 2.49 -1.49", "O -2.13 -2.42 -1.18", "O 0.09 -2.73 1.01", "O -2.42 0.14 1.01", "O -0.14 2.62 1.06", "O -2.79 -2.61 1.62"], "next_state_found": {"method": "HSE06", "higher_by_eV": {"HSE06": 0.09}, "net_spin_μB": 1, "structure": "One Ti lies on a 6-fold site of In, with 6 O at 1.83 to 2.18 Å. One Zn lies on a 6-fold site of In, with 5 O at 2.01 to 2.12 Å. Those two atoms are 4.01 Å apart. Its largest moments, in μB, are 0.30 on O, 0.30 on O and 0.12 on O."}}, {"method": "HSE06", "charge": 0, "stable_for_fermi_levels_eV": [0.58, 2.6], "net_spin_μB": 0, "structure": "One Ti lies on a 6-fold site of In, with 6 O at 1.83 to 2.15 Å. One Zn lies on a 6-fold site of In, with 5 O at 2.01 to 2.53 Å. Those two atoms are 3.50 Å apart.", "energy_eV": {"HSE06": 5381.993}, "of_which_Kumagai_Oba_correction_eV": 0, "nearest_atoms": ["Ti -1.13 0.05 1.34", "Zn 1.13 -0.05 -1.34", "O 0.02 1.36 0.77", "O -0.45 -1.29 0.19", "O 2.57 1.00 -2.28", "O -2.49 0.86 0.09", "O 2.43 -0.91 -0.06", "O 0.06 -0.79 2.75", "O 0.22 -1.33 -2.65", "O -0.17 1.40 -2.21", "O -2.10 1.37 2.72", "O -2.56 -1.25 2.29"], "next_state_found": {"method": "HSE06", "higher_by_eV": {"HSE06": 0.02}, "net_spin_μB": 0, "structure": "One Zn lies on a 6-fold site of In, with 6 O at 2.07 to 2.61 Å. One Ti lies on a 6-fold site of In, with 6 O at 1.84 to 2.18 Å. Those two atoms are 3.41 Å apart."}}], "search": {"charges_tried": [-2, -1, 0, 1, 2, 3], "r2SCAN_relaxations_in_the_small_cell": 303, "r2SCAN_relaxations_in_the_main_cell": 38, "HSE06_relaxations": 20}, "host_crystal": {"lattice": "relaxed in r²SCAN", "primitive_cell_Å": ["5.0785 5.0785 5.0785", "5.0785 -5.0785 -5.0785", "-5.0785 5.0785 -5.0785"], "atoms_Å": ["In 0.0000 0.0000 0.0000", "In 0.0000 5.0785 0.0000", "In 0.0000 0.0000 -5.0785", "In 5.0785 0.0000 0.0000", "In -2.1945 5.0785 -2.5393", "In 7.2731 0.0000 -2.5393", "In 2.1945 0.0000 -2.5393", "In 2.8840 5.0785 -2.5393", "In 2.5393 2.8840 0.0000", "In 2.5393 2.1945 -5.0785", "In 7.6178 2.1945 0.0000", "In -2.5393 2.8840 -5.0785", "In 0.0000 2.5393 -7.2731", "In 5.0785 2.5393 2.1945", "In 5.0785 2.5393 -2.8840", "In 0.0000 2.5393 -2.1945", "O 0.9685 1.4232 -3.7361", "O 4.1100 3.6553 -1.3424", "O -0.9685 3.6553 -3.7361", "O 6.0471 1.4232 -1.3424", "O 0.9685 8.7339 -1.3424", "O 4.1100 -3.6553 -3.7361", "O -0.9685 6.5017 -1.3424", "O 6.0471 -1.4232 -3.7361", "O 1.3424 6.0471 -3.6553", "O 3.7361 -0.9685 -1.4232", "O 1.3424 4.1100 -1.4232", "O 3.7361 0.9685 -3.6553", "O 3.7361 6.0471 3.6553", "O 1.3424 -0.9685 -8.7339", "O 3.7361 4.1100 1.4232", "O 1.3424 0.9685 -6.5017", "O 1.4232 6.4210 0.9685", "O 3.6553 -1.3424 -6.0471", "O 3.6553 6.4210 -0.9685", "O 1.4232 -1.3424 -4.1100", "O 3.6553 3.7361 -4.1100", "O 1.4232 1.3424 -0.9685", "O 1.4232 3.7361 -6.0471", "O 3.6553 1.3424 0.9685"], "static_permittivity_in_r2SCAN_xx_yy_zz": [10.5, 10.5, 10.5], "supercells": {"small": {"atoms": 80, "nearest_image_Å": 10.2}, "main": {"atoms": 160, "nearest_image_Å": 14.4, "matrix": [[-1, 1, 0], [-1, -1, -2], [-1, -2, -1]], "k_point": [-0.02, 0.52, -0.25]}, "large": {"atoms": 320, "nearest_image_Å": 17.6}}}, "notes_on_the_results": {"notes_with_values_in_HSE06_unless_they_name_another_method": ["Ti_In–Zn_In(+2) has a state in which atoms of the host have joined or left their sites to take the further holes, which isn't counted. It would lie under the less positive charges for a Fermi level below 0.94 eV. The state that is given lies 1.06 eV above it.", "Ti_In–Zn_In(+3) has a state in which atoms of the host have joined or left their sites to take the further holes, which isn't counted. It would lie under the less positive charges for a Fermi level below 0.61 eV.", "Ti_In(+3) has a state in which atoms of the host have joined or left their sites to take the further holes, which isn't counted. It would lie under the less positive charges for a Fermi level below 0.45 eV.", "Zn_In(+1) has a state in which atoms of the host have joined or left their sites to take the further holes, which isn't counted. It would lie under the less positive charges for a Fermi level below 1.16 eV. The state that is given lies 0.91 eV above it.", "Zn_In(+2) has a state in which atoms of the host have joined or left their sites to take the further holes, which isn't counted. It would lie under the less positive charges for a Fermi level below 1.01 eV.", "In HSE06 the host traps a hole by itself, 0.11 eV from the band's edge, so a further one that a defect holds no more than 0.05 eV deeper isn't counted."]}, "run_times": ["search of many r²SCAN relaxations, four at a time, in the small cell, 9 runs (80 atoms): 511 to 1,760 s each on 16 vCPUs (AMD EPYC).", "r²SCAN relaxation, in the main cell, 39 runs: 64 to 614 s each on 8 vCPUs (AMD EPYC, Intel Xeon).", "HSE06 band edges, in the primitive cell (40 atoms): 15 s on 32 vCPUs (AMD EPYC).", "r²SCAN band edges, in the primitive cell, 2 runs (40 atoms): 7 to 12 s each on 32 vCPUs (AMD EPYC).", "HSE06 relaxation, in the main cell, 21 runs: 6 to 39 s each on one H100.", "r²SCAN relaxation, in the large cell: 54 s on 32 vCPUs (AMD EPYC).", "r²SCAN relaxation, in the large cell, 3 runs: 7 to 11 s each on one H100.", "PBE0 relaxation, in the main cell, 4 runs: 6 to 25 s each on one H100.", "PBE0 band edges, in the primitive cell (40 atoms): 12 s on 32 vCPUs (AMD EPYC)."]}